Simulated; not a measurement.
{"formula": "Ba2ScGaS5", "space_group": "Cmc2_1", "property": "Bader charges", "method": {"name": "r²SCAN+rVV10, with Bader's analysis of the density", "program": "our DFT code", "known_error": "In our tests on over 100 crystals, our DFT code's and VASP's mean charges of an element differed by 0.01 e in the median, and by about 0.3 e at most, in perchlorates, where our DFT code's match a calculation with all the electrons."}, "notes": ["Sites are numbered by element in the order of the structure's list, and are given only where an element's atoms differ by 0.05 e or more.", "A Bader charge is not an oxidation state: in a salt it's usually smaller, and in an alloy it also counts how the atoms share the space.", "Our own script averages the atoms' charges, and gives any maximum of the density on a bond between two like atoms of a non-metal or metalloid to those atoms.", "The remaining notes are on the crystal's structure and ground state.", "The gap in r²SCAN+rVV10 is typically 20 to 30% too narrow, by our tests."], "structure": {"cell": {"a": 3.939, "b": 17.882, "c": 12.702}, "sites": [["Ba", "4a", 0, 0.1199, 0], ["Ba", "4a", 0, 0.1321, 0.3676], ["Sc", "4a", 0, 0.2083, 0.662], ["Ga", "4a", 0, 0.4392, 0.2514], ["S", "4a", 0, 0.0513, 0.6503], ["S", "4a", 0, 0.2945, 0.0319], ["S", "4a", 0, 0.3141, 0.304], ["S", "4a", 0, 0.3449, 0.6809], ["S", "4a", 0, 0.5002, 0.4036]], "relaxed_in": "r²SCAN+rVV10", "starting_structure": "a calculated one from the Alexandria database"}, "values": {"mean_charges_e": {"Ba": 1.48, "Sc": 1.87, "Ga": 1.28, "S": -1.22}, "charges_of_unlike_sites_e": {"S1": -1.04, "S2": -1.32, "S3": -1.26, "S4": -1.33, "S5": -1.17}, "mean_basin_volumes_Å3": {"Ba": 25.5, "Sc": 10.4, "Ga": 12.7, "S": 29.9}}, "ground_state": {"method": "r²SCAN+rVV10", "program": "our DFT code", "energy_above_hull_meV_per_atom": 17, "magnetic_order": "none"}, "run_times": {"this_property": ["Our DFT code, r²SCAN+rVV10 single point with Bader charges (18 atoms, 120 k-points): 21 s on 16 vCPUs (AMD EPYC)."]}}